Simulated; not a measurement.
{"title": "SiH₂(g) + NH₂* → NH(SiH₃)*, at a surface Ga atom on otherwise H-covered GaN(0001)", "sort": "insertion in a surface bond", "process": "epitaxy on GaN from the vapour, or its doping, pretreatment or contamination", "equation": "SiH₂(g) + NH₂* → NH(SiH₃)*", "surface": "H-covered GaN(0001): the face that ends in Ga. Three top atoms in four bear H, except at the reacting site. The site is two neighbouring top atoms (Ga and Ga), of which the first bears NH₂ and the second H. The step takes place at the first of those two atoms. In the equation, * marks a group on the surface.", "molecules": ["silylene"], "series": [{"series": "insertion in a surface bond, as the reaction changes (crystal: GaN; face: (0001); cover of the other sites: H; other atom's group: H; at a surface Ga atom, with one top atom in four uncovered)", "what_changes": "the reaction", "here": "SiH₂(g) + NH₂* → NH(SiH₃)*"}, {"series": "insertion in a surface bond, as the crystal changes (reaction: SiH₂(g) + NH₂* → NH(SiH₃)*; face: (0001); cover of the other sites: H; other atom's group: H)", "what_changes": "the crystal", "here": "GaN, at a surface Ga atom, with one top atom in four uncovered"}], "method": {"slab": "The slab has 8 atomic layers, and was built at the bulk's r²SCAN+rVV10 lattice constants. Its lowest two layers are held, as is the underside's ending of H on three dangling bonds in four and BF₃ on the fourth. The top's reconstruction and cover were chosen, and weren't tested against others. For this record DFT relaxed all but the 45 held atoms of the slab's 128 (Ga₄₈B₃N₄₉H₁₉F₉), in a periodic cell of 11.01 by 11.01 Å at 120° (1.05 nm²) that is 27.5 Å high.", "dft": "Plane-wave PAW DFT in our DFT code, with a cutoff of 570 eV (around which the plane waves fade out), a 2×2 mesh of k-points shifted from Γ by 0.5 and 0.5 of a step, Gaussian smearing of 0.02 eV and a dipole correction. Each gas is one molecule in a box, at the same cutoff. Structures were converged on r²SCAN+rVV10's own forces, to 0.03 eV/Å unless a doubt says otherwise, by our optimiser, in which a learned potential only chooses the next point. Each energy is then a single point with a search for lower electronic states, magnetic ones included. The values in HSE06-D3(BJ), rev-vdW-DF2, RPBE and ωB97M-V are such single points on r²SCAN+rVV10's structures, and not those methods' own minima or saddles. RPBE has no dispersion term, so can put a state that dispersion binds, as it does a large adsorbed molecule, far too high.", "search": "Paths were searched with the potential PET-MAD (PET-MAD-S 1.6, learned from r²SCAN without spin), with D3(BJ) added. From 2 choices of reacting atoms it relaxed 112 poses with the bonds half made, tried to climb from 21 of them to saddles, and drove the bonds from 10 other starts, and found 3 paths, repeats included. 2 of the lowest paths were then tried in DFT. The record gives one that runs downhill from the gas if there is one, and otherwise the lowest, preferring those without side reactions. Each saddle has a negative curvature in DFT, and was followed down on both sides. A lower path, or another reaction altogether, may exist. Any barrier between the gas and the path's start wasn't searched for in DFT.", "zero_point_terms": "They are harmonic, from the vibrations of 7 atoms at and around the reacting bonds, with all the others held. Each is for r²SCAN+rVV10's own states, and needn't suit a method whose value is between others.", "warnings": "The optimiser's points go through the program's interface for dynamics, which can warn of a trajectory's energy whenever the search jumps to an unrelated structure. A real change of electronic state at a given structure shows against its single point, and is then listed as a doubt."}, "known_errors": ["This sort of step hasn't been checked against measurements. Where 17 of our saddles' energies from the gas were set against experiments, mostly for small molecules on silicon and metals, r²SCAN+rVV10 was off by 0.38 eV on average (70% of their mean size), and too low in 16. On the same structures the error was 0.30 eV (55%) in rev-vdW-DF2, 0.28 eV (51%) in RPBE.", "In 94 random steps of this kind, a second search with two to four times the tries found a path more than 0.1 eV lower, or one with no barrier, in 6, where barriers averaged 1.0 eV. Six slower ones hadn't ended, and neither search can find a mechanism that wasn't among its routes.", "On our structures, mostly of non-metals, VASP's single points repeated 133 of r²SCAN+rVV10's barriers to 0.008 eV on average (1% of their mean size), and 159 reaction energies to 0.012 eV (1%). A finer k-mesh moved such values by under 0.01 eV on average (under 1%), and by 0.17 eV at most.", "Energies are electronic ones, extrapolated to no smearing, with no zero-point, thermal or entropy terms and no spin–orbit coupling. They hold for this slab and coverage, and the slab's size wasn't varied for this case."], "doubts": ["Some of these results are doubtful; see the notes after them."], "reacting_bonds": {"site_and_mechanism": "the Si atom enters the N–H bond", "bonds_to_form": ["Si129–N126", "Si129–H128"], "bonds_to_break": ["N126–H128"]}, "outcome": "One saddle was found on the path.", "values": [{"quantity": "barrier", "definition": "The energy of the saddle less that of the adsorbed complex. The path itself starts 1.37 eV above the latter, and no barrier between those two was calculated.", "eV": {"r²SCAN+rVV10": 3.28, "HSE06-D3(BJ)": 3.47, "rev-vdW-DF2": 3.1, "RPBE": 3.1, "ωB97M-V": 3.59}, "agreement": "The slab's 4 methods with dispersion span 0.49 eV, or 15% of r²SCAN+rVV10's value.", "zero_point_term_to_add_eV": {"r²SCAN+rVV10": -0.24}}, {"quantity": "saddle's energy from the gas", "definition": "The energy of the saddle less that of the reactants apart. It's negative where the saddle lies below the gas's level.", "eV": {"r²SCAN+rVV10": -0.76, "HSE06-D3(BJ)": -0.65, "rev-vdW-DF2": -0.59, "RPBE": -0.07, "ωB97M-V": -0.26}, "agreement": "The slab's 4 methods with dispersion agree on the sign, and span 0.50 eV, or 66% of r²SCAN+rVV10's value. RPBE, without dispersion, has the same sign as r²SCAN+rVV10.", "zero_point_term_to_add_eV": {"r²SCAN+rVV10": -0.04}}, {"quantity": "reverse barrier", "definition": "The energy of the saddle less that of the path's end.", "eV": {"r²SCAN+rVV10": 2.65, "HSE06-D3(BJ)": 2.72, "rev-vdW-DF2": 2.45, "RPBE": 2.47, "ωB97M-V": 2.9}, "agreement": "The slab's 4 methods with dispersion span 0.45 eV, or 17% of r²SCAN+rVV10's value.", "zero_point_term_to_add_eV": {"r²SCAN+rVV10": -0.11}}, {"quantity": "adsorption energy", "definition": "The energy of the adsorbed complex less that of the reactants apart. It's negative where the gas binds. In that state N126–Si129 formed already, though none of the step's bonds has parted. The value includes a change of the surface's own, in which Ga1–N126 parted. Only places near the reacting sites were searched.", "eV": {"r²SCAN+rVV10": -4.04, "HSE06-D3(BJ)": -4.12, "rev-vdW-DF2": -3.68, "RPBE": -3.17, "ωB97M-V": -3.85}, "agreement": "The slab's 4 methods with dispersion agree on the sign, and span 0.44 eV, or 11% of r²SCAN+rVV10's value. RPBE, without dispersion, has the same sign as r²SCAN+rVV10.", "zero_point_term_to_add_eV": {"r²SCAN+rVV10": 0.2}}, {"quantity": "reaction energy", "definition": "The energy of the path's end less that of the reactants apart. It's negative where the step releases energy. The product is the minimum in which this path ends, and may not be the lowest.", "eV": {"r²SCAN+rVV10": -3.41, "HSE06-D3(BJ)": -3.38, "rev-vdW-DF2": -3.03, "RPBE": -2.55, "ωB97M-V": -3.16}, "agreement": "The slab's 4 methods with dispersion agree on the sign, and span 0.38 eV, or 11% of r²SCAN+rVV10's value. RPBE, without dispersion, has the same sign as r²SCAN+rVV10.", "zero_point_term_to_add_eV": {"r²SCAN+rVV10": 0.07}}], "rate_constants": {"about": "log₁₀ of rates in s⁻¹ over one saddle at one site, by harmonic transition-state theory. Each takes its method's energies, and r²SCAN+rVV10's quantum vibrations of the atoms that the zero-point terms cover, with those under 50 cm⁻¹ raised to that. The spread is that of the methods with dispersion. It isn't the whole error, since tunnelling, other paths, anharmonic motion and the other atoms' entropy are left out. None is given where a barrier is too low for the theory, or from a molecule that the method binds by under 3kT. They haven't been checked against measurements, and aren't rates of growth or etching.", "tables": [{"of": "From the adsorbed complex over the saddle. The molecule can desorb instead, so this doesn't rank gases by how readily they react.", "rates": [{"celsius": 700, "log10_per_second": {"r²SCAN+rVV10": -1.9, "HSE06-D3(BJ)": -2.9, "rev-vdW-DF2": -1.0, "RPBE": -1.0, "ωB97M-V": -3.6}, "spread_in_decades": 2.6}, {"celsius": 900, "log10_per_second": {"r²SCAN+rVV10": 0.8, "HSE06-D3(BJ)": 0.0, "rev-vdW-DF2": 1.6, "RPBE": 1.6, "ωB97M-V": -0.5}, "spread_in_decades": 2.1}, {"celsius": 1100, "log10_per_second": {"r²SCAN+rVV10": 2.8, "HSE06-D3(BJ)": 2.1, "rev-vdW-DF2": 3.5, "RPBE": 3.5, "ωB97M-V": 1.7}, "spread_in_decades": 1.8}]}, {"of": "Backwards from the path's end over the saddle.", "rates": [{"celsius": 700, "log10_per_second": {"r²SCAN+rVV10": 0.3, "HSE06-D3(BJ)": -0.1, "rev-vdW-DF2": 1.3, "RPBE": 1.2, "ωB97M-V": -1.1}, "spread_in_decades": 2.4}, {"celsius": 900, "log10_per_second": {"r²SCAN+rVV10": 2.6, "HSE06-D3(BJ)": 2.2, "rev-vdW-DF2": 3.4, "RPBE": 3.3, "ωB97M-V": 1.5}, "spread_in_decades": 1.9}, {"celsius": 1100, "log10_per_second": {"r²SCAN+rVV10": 4.2, "HSE06-D3(BJ)": 3.9, "rev-vdW-DF2": 4.9, "RPBE": 4.8, "ωB97M-V": 3.3}, "spread_in_decades": 1.6}]}]}, "states": {"about": "All of these are r²SCAN+rVV10's, unless a key names another method. An atom's number is its place in the cell, and a bonded neighbour is any atom within about 1.3 times the sum of the covalent radii, which at a saddle can be a mere contact. Energies count from the surface before the step, with any arriving gas far away. An imaginary wavenumber is from DFT's curvature along a direction that the optimiser's model gave, so its size is a lower limit. Stiff vibrations are the harmonic ones above 1300 cm⁻¹, of the atoms around the reacting bonds alone. A slab's gap and edges are those of the whole thin slab at its k-points, surface states and underside included, so they aren't the material's own. Those points omit Γ, so they can overstate even the slab's gap, and serve only to compare states. Where a molecule has no bound empty level, its LUMO is a state of its box. The dipole is the whole cell's, and is positive where its positive end is on top.", "in_order": [{"state": "the surface before the step", "is": "a minimum", "lengths_Å": {"N126–H128": 1.02}, "stiff_vibrations_per_cm": [1543, 3430, 3526], "bonded_neighbours_Å": {"N126": "H128 1.02, H127 1.02, Ga6 2.08, Ga1 2.09", "H128": "N126 1.02"}, "bader_charges_e": {"N126": -1.3, "H128": 0.4}, "gap_eV": {"r²SCAN+rVV10": 3.23, "HSE06-D3(BJ)": 4.12}, "band_edges_from_the_vacuum_eV": {"r²SCAN+rVV10": {"highest_filled": -6.6, "lowest_empty": -3.37}, "HSE06-D3(BJ)": {"highest_filled": -7.12, "lowest_empty": -3.0}}, "dipole_e_Å": 0.96}, {"state": "the arriving gas", "is": "a molecule of SiH₂", "stiff_vibrations_per_cm": [2038, 2045], "bonded_neighbours_Å": {"Si129": "H130 1.52, H131 1.52"}, "bader_charges_e": {"Si129": 1.38}, "homo_lumo_gap_eV": {"r²SCAN+rVV10": 2.58, "HSE06-D3(BJ)": 3.01}}, {"state": "the adsorbed complex", "is": "a minimum off the path, the lowest that was found with the gas whole, which may lie at another site", "energy_eV": -4.04, "lengths_Å": {"Si129–N126": 1.88, "Si129–Ga1": 2.42}, "stiff_vibrations_per_cm": [1553, 2224, 2234, 3425, 3500], "bonded_neighbours_Å": {"Ga1": "N23 1.96, N13 1.97, N16 1.99, Si129 2.42", "N126": "H127 1.02, H128 1.02, Si129 1.88, Ga6 2.04", "Si129": "H130 1.48, H131 1.48, N126 1.88, Ga1 2.42"}, "bader_charges_e": {"Ga1": 1.29, "N126": -1.5, "Si129": 1.95, "sum over the atoms from the gas": 0.57}, "gap_eV": {"r²SCAN+rVV10": 3.26, "HSE06-D3(BJ)": 4.13}, "dipole_e_Å": 1.08, "other_bonds_since_the_reactants": "Ga1–Si129 formed, and Ga1–N126 parted"}, {"state": "the path's start", "is": "a minimum", "energy_eV": -2.67, "lengths_Å": {"Si129–N126": 1.94, "Si129–H128": 2.43, "N126–H128": 1.02}, "other_bonds_since_the_reactants": "Ga1–H130 formed, and Ga1–N126 parted"}, {"state": "the saddle", "is": "a saddle", "energy_eV": -0.76, "lengths_Å": {"Si129–N126": 1.83, "Si129–H128": 1.58, "N126–H128": 1.47}, "angles_deg": {"H128–N126–Si129": 56, "N126–H128–Si129": 74}, "imaginary_wavenumber_per_cm": 1501, "stiff_vibrations_per_cm": [1732, 1928, 2132, 3460], "bonded_neighbours_Å": {"N126": "H127 1.02, Si129 1.83, Ga6 1.92", "H128": "Si129 1.58", "Si129": "H131 1.50, H128 1.58, H130 1.60, N126 1.83"}, "bader_charges_e": {"N126": -1.54, "H128": -0.06, "Si129": 2.04, "sum over the atoms from the gas": 0.73}, "gap_eV": {"r²SCAN+rVV10": 1.99, "HSE06-D3(BJ)": 2.72}, "dipole_e_Å": 0.87, "other_bonds_since_the_reactants": "Ga1–H130 formed, and Ga1–N126 parted"}, {"state": "the path's end", "is": "a minimum", "energy_eV": -3.41, "lengths_Å": {"Si129–N126": 1.69, "Si129–H128": 1.47, "N126–H128": 2.71}, "stiff_vibrations_per_cm": [1756, 2245, 2265, 3500], "bonded_neighbours_Å": {"N126": "H127 1.02, Si129 1.69, Ga6 1.90", "H128": "Si129 1.47", "Si129": "H128 1.47, H131 1.48, H130 1.60, N126 1.69"}, "bader_charges_e": {"N126": -1.78, "H128": -0.68, "Si129": 2.89, "sum over the atoms from the gas": 1.55}, "gap_eV": {"r²SCAN+rVV10": 3.26, "HSE06-D3(BJ)": 4.16}, "dipole_e_Å": 0.91, "other_bonds_since_the_reactants": "Ga1–H130 formed, and Ga1–N126 parted"}]}, "structures": {"about": "Positions in Å of the reacting groups and the atoms that hold them, with the vacuum along +z. The slab is periodic in its plane, so two bonded atoms may be printed a cell apart. The minima and saddles are r²SCAN+rVV10's.", "the path's start": "Ga1 3.66 0.01 16.35; Ga6 3.66 3.12 16.38; N126 3.62 2.88 18.37; H127 4.48 3.31 18.72; H128 2.85 3.47 18.70; Si129 3.44 1.20 19.32; H130 3.34 0.19 18.01; H131 4.93 0.96 19.33", "the saddle": "Ga1 3.67 0.01 16.26; Ga6 3.67 3.15 16.41; N126 3.79 2.89 18.31; H127 4.48 3.50 18.75; H128 2.74 2.59 19.29; Si129 3.67 1.30 19.21; H130 3.45 0.23 18.05; H131 5.01 0.88 19.71", "the path's end": "Ga1 3.67 0.02 16.24; Ga6 3.65 3.15 16.44; N126 3.77 2.96 18.32; H127 4.56 3.50 18.66; H128 2.37 1.16 19.79; Si129 3.65 1.47 19.12; H130 3.67 0.29 18.05; H131 4.79 1.15 20.00"}, "notes_on_the_results": {"doubts": ["As relaxed, the surface differs from the surface as it was built and described: it has gained 1 Ga–N bond.", "As the surface before the step was relaxed, Ga1–N126 formed, so it may differ from its description.", "The path's start lies 1.37 eV above the adsorbed complex. No path up to it was converged, so a higher saddle may lie there. Or a much easier way may start from that complex.", "The single point of the arriving gas has a force of 0.24 eV/Å, where the run that made its structure had 0.00."]}, "run_times": ["relaxations with the learned potential PET-MAD and D3(BJ) (128 atoms): 127 s on 8 vCPUs (AMD EPYC).", "search for the step's paths with the learned potential PET-MAD and D3(BJ) (131 atoms): 3,203 s on 16 vCPUs (AMD EPYC).", "r²SCAN+rVV10 relaxation in our DFT code, with the learned potential PET-MAD choosing the steps, 2 runs (128 to 131 atoms): 152 to 246 s each on 16 vCPUs (AMD EPYC, Intel Xeon 6975P-C).", "r²SCAN+rVV10 single point in our DFT code, with a search for lower electronic states, 5 runs (128 to 131 atoms): 164 to 626 s each on 16 vCPUs (AMD EPYC, Intel Xeon).", "r²SCAN+rVV10 relaxation of a molecule in our DFT code, with the learned potential PET-MAD choosing the steps (3 atoms): 29 s on 8 vCPUs (AMD EPYC 9755).", "r²SCAN+rVV10 single point of a molecule in our DFT code, with a search for lower electronic states (3 atoms): 154 s on 8 vCPUs (AMD EPYC 9755).", "r²SCAN+rVV10 search for saddles and their ends in our DFT code, with the learned potential PET-MAD choosing the steps (131 atoms): 1,957 s on 16 vCPUs (AMD EPYC 9755).", "rev-vdW-DF2 single point of a molecule in our DFT code, with a search for lower electronic states (3 atoms): 27 s on 8 vCPUs (Intel Xeon).", "RPBE single point of a molecule in our DFT code, with a search for lower electronic states (3 atoms): 15 s on 8 vCPUs (Intel Xeon).", "HSE06-D3(BJ) single point of a molecule in our DFT code, with a search for lower electronic states (3 atoms): 26 s on 8 vCPUs (Intel Xeon).", "ωB97M-V single point of a molecule in our DFT code, with a search for lower electronic states (3 atoms): 67 s on 8 vCPUs (Intel Xeon).", "rev-vdW-DF2 single point in our DFT code, with a search for lower electronic states (128 atoms): 123 s on 16 vCPUs (AMD EPYC).", "RPBE single point in our DFT code, with a search for lower electronic states (128 atoms): 134 s on 16 vCPUs (AMD EPYC).", "HSE06-D3(BJ) single point in our DFT code, with a search for lower electronic states (128 atoms): 30 s on one H200.", "ωB97M-V single point in our DFT code, with a search for lower electronic states (128 atoms): 59 s on one H200.", "rev-vdW-DF2 single points on 3 structures in our DFT code, with a search for lower electronic states (131 atoms): 1,200 s on 16 vCPUs (Intel Xeon).", "RPBE single points on 3 structures in our DFT code, with a search for lower electronic states (131 atoms): 370 s on 16 vCPUs (Intel Xeon).", "HSE06-D3(BJ) single points on 3 structures in our DFT code, with a search for lower electronic states (131 atoms): 3,060 s on 16 vCPUs (AMD EPYC).", "a run of our DFT code that needed more memory (131 atoms): 2,101 s on 16 vCPUs (Intel Xeon).", "ωB97M-V single points on 3 structures in our DFT code, with a search for lower electronic states (131 atoms): 7,180 s on 32 vCPUs (Intel Xeon).", "r²SCAN+rVV10 force constants by finite differences in our DFT code, 4 runs (128 to 131 atoms): 488 to 1,655 s each on 16 vCPUs (AMD EPYC, Intel Xeon).", "r²SCAN+rVV10 force constants by finite differences in our DFT code (3 atoms): 63 s on 8 vCPUs (Intel Xeon)."]}